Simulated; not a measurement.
{"formula": "SrSe", "space_group": "Fm-3m", "property": "an insulator's band gap by Slater's half-occupation idea, a semilocal stand-in for GW", "method": {"name": "the DFT-1/2 method, starting from the crystal as relaxed in r²SCAN+rVV10", "program": "VASP 6.6.1; Quantum ESPRESSO 7.5 for the free atoms' tabulated potentials", "run_in": "PBEsol-1/2", "in_general": "Ferreira, Marques and Teles's method (2008) adds to PBEsol the change in an atom's potential on losing half an electron, cut off to give the widest gap. It is self-consistent, without spin–orbit coupling. Against Tran and Blaha's measured gaps (2017), ours average 0.3 eV too wide for 32 semiconductors (at worst 1.0), and too narrow for five wide-gap oxides (0.5), seven wide-gap halides (1.0), and copper(I) oxide and halides (0.9). Quantum ESPRESSO's atomic code gives that change in the potential, and VASP the levels. Our own scripts trim the change, add it to the PAW data, choose the shells and radii, and find the band edges.", "caveats": ["Its base functional and its rule for d shells were kept here partly because the alternatives overshot measured gaps further, and this crystal may have been among those compared."]}, "structure": {"cell": {"a": 6.242}, "sites": [["Sr", "4a", 0, 0, 0], ["Se", "4b", 0.5, 0.5, 0.5]], "relaxed_in": "r²SCAN+rVV10", "starting_structure": "a measured one from the Crystallography Open Database"}, "values": {"band_gap_in_PBEsol-1/2_in_eV": 3.93, "excess_of_the_least_direct_gap_over_the_band_gap_in_PBEsol-1/2_in_eV": 0.42}, "notes_on_the_results": {"notes": ["Band gap in PBEsol-1/2, by VASP, on the structure that r²SCAN+rVV10 gave: 3.93 eV, indirect, from Γ to X. The least direct gap is 4.36 eV, at X.", "In plain PBEsol, the valence top's projection on the atoms' orbitals is 95% Se p. Half an electron was taken from Se 4p.", "The radius was scanned on a coarser k-mesh, where plain PBEsol gives a gap of 2.08 eV. With Se 4p's potential cut off at 1.94, 2.27 and 2.66 Å, the gap is 3.85, 3.90 and 3.42 eV, so 2.13 Å was taken, at the peak of a curve through those.", "With the correction, the projection is 96% Se p at the valence top, and 88% Sr d and 12% Se d at the conduction bottom.", "Band gap in r²SCAN+rVV10 itself, by our DFT code in the ground state: 2.59 eV, indirect, from Γ to X."]}, "run_times": {"this_calculation": ["VASP, PBEsol-1/2 ground state and band-edge search, with the coarser runs that choose the correction (2 atoms, 5×5×5 k-mesh): 38 s on 16 vCPUs (AMD EPYC)."]}}